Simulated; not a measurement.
{"material": "amorphous SiO₂/largely crystalline HfO₂ with an oxide layer of 75% Ce and 25% Eu", "family": "dipole layers between amorphous silica and largely crystalline hafnia", "design": {"dopant": "Eu", "codopant": "Ce", "share": 75}, "added_cations_1e14_per_cm2": {"Ce": 5.44, "Eu": 1.81}, "method": "Learned potentials made this structure. NEP89 quenched the two films, and PET-MAD relaxed them, and then, with every mass set to 25 u, melted the middle of the stack at 5000 K, held it at 3200 K for 4.5 ps, cooled it to 1400 K in 9 ps and then to 100 K, and relaxed it. r²SCAN in VASP at 420 eV (PAW, Γ point, dipole correction) then relaxed it for up to 12 steps, towards 0.12 eV/Å. Atoms tagged 0 stayed where the potentials put them, and those tagged 2 moved as one body. A threshold shift is the vacuum step of a blank, which is the same stack with a layer of HfO₂, less this stack's. The learned potential is poor for open 4f shells, so it melted Y in place of Eu, and only the DFT relaxation tells the two apart. There Eu is trivalent, with its 4f electrons held in the core, so their levels are left out of the gap. Our DFT code has no PAW file of Eu, Gd or Yb with 4f in the core, so VASP calculated these cells. The undoped ones are our DFT code's.", "check_against_measurements": "This method missed its check: for six elements, differences between mean shifts were 0.32 V off, where 0.25 was allowed and predicting no change gives 0.44. That supports a large change's direction, and not its size. The other quantities are unchecked. No measured shift was compared for Ce. No measured shift was compared for Eu.", "limits": "There is no silicon channel, gate metal or fixed charge, and the layer was put at the interface by hand. The potentials have no explicit long-range electrostatics. PET-MAD's energies favour large dipoles more than r²SCAN's do, so it probably exaggerates differences between layers. The slab's free faces can set its gap. The melt's height is fixed by an assumed volume for each oxide, which the added thickness mostly repeats.", "note": "This is one small glass. Its step scatters from glass to glass by 0.6 to 1.2 V, depending on the layer, so only the mean of many is a prediction. A state's shares are of its weight inside VASP's PAW spheres, and another division would give other shares.", "zero_of_the_shifts": "The blank only adds HfO₂ to HfO₂, which should shift nothing, yet its vacuum step lies 0.26 ± 0.05 V from that of the stack with no layer, for an unknown cause. So the zero of these shifts is unsure by about that much, and those from the blank were mostly more negative than the measured ones.", "threshold_shift_of_all_cells_V": {"mean": -0.483, "standard_error": 0.062, "cells": 123, "mean_from_the_stack_with_no_layer": -0.203}, "r2SCAN": {"vacuum_step_hafnia_less_silica_eV": -0.988, "slab_gap_eV": 1.466, "highest_filled_state_shares": {"Si": 0.0, "O": 0.95, "Hf": 0.05, "Ce": 0.0, "Eu": 0.0}, "lowest_empty_state_shares": {"Si": 0.0, "O": 0.01, "Hf": 0.0, "Ce": 0.99, "Eu": 0.0}, "threshold_shift_V": -0.408, "largest_force_left_eV_per_angstrom": 0.238, "dopants": {"Ce": {"effective_coordination_number": 5.16, "oxygen_bond_angstrom": 2.238, "share_of_its_oxygens_on_Si": 0.44, "share_of_its_oxygens_on_Hf": 0.52}, "Eu": {"effective_coordination_number": 6.26, "oxygen_bond_angstrom": 2.339, "share_of_its_oxygens_on_Si": 0.27, "share_of_its_oxygens_on_Hf": 0.64}}, "Si_O_Si_bridges": 41, "oxygens_on_one_Si": 14, "O_O_bonds": 0}, "structure_from_the_learned_potentials": {"cell_angstrom": [10.5, 10.5, 29.0], "elements": "Si O O Si O O O O O O O O O O Si O O O O Si O Si O Si O O O Si O O Si O Si Si O O O O O Si O O Si Si Si Si Si O O O O O O Si Si O O O Si Si Si Si O O O O O O Si Si O O O O Hf O O Hf Hf O O Hf O O O O O Hf Hf O O Hf Hf O O Hf O O O O O Hf O O O Hf Hf Hf O O Hf O O O Hf O O O O O O O O Hf O Hf Hf Hf Hf O O O O O O O O Hf Hf Hf Hf O O O O O O O O O O O O Ce O Ce O O Ce O Ce Eu O Eu Ce O Ce", "tags": "10011111001101001000000010101101100110010001010000011001001111001111100122122122222111111222112121112121222112121222112211221121211122121222111111111111111111111111111", "positions_angstrom": [[5.752, 5.888, 9.76], [6.033, 1.217, 6.27], [3.886, 8.082, 8.586], [3.626, 4.881, 11.62], [0.799, 9.067, 14.674], [0.195, 5.498, 12.442], [0.028, 0.744, 9.297], [6.78, 4.835, 10.368], [4.447, 2.524, 7.996], [1.002, 2.716, 5.233], [4.654, 3.581, 11.751], [7.702, 3.153, 12.024], [8.086, 0.843, 7.956], [1.509, 7.712, 9.749], [3.244, 1.565, 8.526], [6.092, 9.52, 7.802], [2.202, 4.338, 11.052], [9.304, 9.105, 8.005], [6.905, 5.936, 5.998], [1.547, 9.244, 5.837], [5.449, 5.414, 8.249], [9.769, 4.477, 8.466], [0.288, 3.91, 7.366], [2.596, 6.413, 5.96], [8.298, 6.827, 13.258], [10.462, 9.365, 5.558], [8.306, 10.218, 10.13], [6.982, 0.121, 6.972], [3.493, 5.421, 13.098], [4.317, 5.848, 10.529], [2.14, 1.703, 5.848], [10.482, 3.101, 11.62], [6.218, 8.403, 11.204], [4.805, 9.402, 8.773], [7.857, 9.764, 5.904], [8.671, 3.414, 9.302], [2.046, 6.906, 14.883], [8.753, 5.523, 7.776], [1.642, 5.239, 5.362], [4.819, 2.098, 11.044], [5.622, 3.816, 6.097], [9.032, 7.354, 5.941], [8.516, 5.862, 6.212], [8.862, 9.718, 11.548], [4.952, 2.414, 6.446], [2.116, 8.304, 14.02], [9.152, 8.893, 6.369], [4.192, 6.049, 5.94], [2.104, 0.169, 5.296], [2.278, 7.878, 5.255], [9.487, 4.816, 5.35], [3.361, 1.863, 10.153], [10.028, 8.594, 11.313], [5.515, 5.344, 6.613], [2.284, 7.912, 8.337], [5.261, 9.464, 10.374], [2.138, 6.531, 7.515], [2.01, 1.713, 7.484], [9.172, 0.023, 8.824], [1.146, 8.453, 11.149], [0.586, 4.567, 11.211], [7.437, 3.364, 10.418], [3.814, 0.082, 8.364], [1.738, 9.137, 7.44], [0.101, 5.045, 9.732], [9.576, 0.452, 12.333], [6.471, 7.331, 9.977], [6.188, 2.238, 10.157], [6.698, 6.792, 13.56], [0.465, 4.179, 5.775], [3.65, 2.209, 5.498], [7.45, 9.094, 12.045], [7.217, 10.193, 23.7], [1.969, 3.182, 23.718], [10.111, 6.743, 18.308], [1.969, 10.186, 23.706], [4.412, 6.679, 23.767], [2.136, 8.578, 19.496], [5.841, 3.182, 22.226], [9.656, 3.186, 23.764], [7.216, 3.189, 23.694], [0.596, 10.187, 22.234], [9.658, 6.689, 23.758], [0.747, 6.82, 20.08], [6.628, 3.479, 15.739], [8.819, 10.124, 15.791], [0.632, 3.254, 20.143], [7.51, 8.746, 16.421], [6.849, 1.443, 19.547], [1.969, 6.689, 23.716], [4.412, 3.177, 23.762], [0.598, 3.188, 22.243], [2.02, 4.8, 19.657], [6.279, 5.036, 18.253], [9.982, 4.936, 21.948], [7.254, 8.352, 19.639], [2.005, 8.434, 21.754], [1.661, 7.761, 12.517], [3.85, 8.454, 18.038], [4.512, 5.746, 16.565], [7.253, 8.436, 21.749], [4.793, 6.642, 18.364], [9.98, 8.438, 21.942], [8.546, 6.728, 19.615], [2.008, 4.939, 21.761], [8.511, 8.437, 23.331], [3.261, 1.429, 23.339], [3.476, 0.838, 14.034], [8.193, 2.516, 18.536], [7.255, 4.944, 21.745], [4.34, 10.366, 17.403], [4.412, 10.179, 23.764], [3.0, 3.176, 19.173], [9.658, 10.187, 23.757], [8.508, 1.437, 23.328], [7.252, 1.437, 21.742], [5.892, 6.84, 20.141], [8.916, 4.94, 17.906], [9.98, 1.44, 21.944], [4.725, 1.43, 21.943], [9.657, 1.987, 15.672], [0.995, 5.265, 17.953], [4.73, 4.933, 21.952], [3.261, 8.429, 23.34], [6.15, 10.076, 20.142], [7.637, 4.628, 19.526], [8.508, 4.936, 23.331], [6.042, 3.168, 13.686], [5.843, 10.183, 22.232], [6.224, 3.21, 20.18], [3.16, 0.076, 19.086], [0.823, 8.451, 17.96], [2.005, 1.442, 21.754], [4.729, 8.43, 21.949], [3.358, 9.307, 13.892], [7.218, 6.688, 23.71], [8.089, 9.625, 18.306], [0.599, 6.687, 22.24], [5.847, 6.683, 22.237], [3.264, 4.93, 23.344], [1.83, 1.53, 19.58], [9.21, 4.743, 15.112], [0.922, 10.152, 20.165], [5.654, 1.325, 17.988], [5.997, 10.077, 16.163], [3.186, 6.471, 19.528], [4.83, 1.19, 12.372], [1.418, 3.95, 15.512], [4.282, 2.736, 14.516], [6.607, 7.435, 15.06], [5.701, 7.463, 12.451], [6.489, 7.669, 17.808], [1.913, 9.871, 11.068], [7.202, 5.382, 16.244], [1.819, 1.397, 13.205], [1.095, 1.264, 11.165], [6.281, 5.22, 13.848], [9.098, 7.273, 16.493], [0.325, 10.263, 16.429], [3.047, 0.472, 16.037], [10.426, 3.434, 16.99], [9.243, 2.334, 13.458], [0.777, 1.444, 17.83], [7.374, 1.443, 16.327], [10.134, 6.44, 14.249], [7.275, 1.698, 14.138], [3.196, 4.926, 15.154]]}, "structure_after_r2SCAN": {"cell_angstrom": [10.5, 10.5, 29.0], "elements": "Si O O Si O O O O O O O O O O Si O O O O Si O Si O Si O O O Si O O Si O Si Si O O O O O Si O O Si Si Si Si Si O O O O O O Si Si O O O Si Si Si Si O O O O O O Si Si O O O O Hf O O Hf Hf O O Hf O O O O O Hf Hf O O Hf Hf O O Hf O O O O O Hf O O O Hf Hf Hf O O Hf O O O Hf O O O O O O O O Hf O Hf Hf Hf Hf O O O O O O O O Hf Hf Hf Hf O O O O O O O O O O O O Ce O Ce O O Ce O Ce Eu O Eu Ce O Ce", "tags": "10011111001101001000000010101101100110010001010000011001001111001111100122122122222111111222112121112121222112121222112211221121211122121222111111111111111111111111111", "positions_angstrom": [[5.822, 5.946, 9.721], [6.033, 1.217, 6.27], [3.886, 8.082, 8.586], [3.668, 4.994, 11.588], [0.779, 9.138, 14.692], [0.075, 5.174, 12.509], [0.086, 0.679, 9.221], [6.845, 4.881, 10.305], [4.447, 2.524, 7.996], [1.002, 2.716, 5.233], [4.632, 3.638, 11.663], [7.745, 3.204, 11.914], [8.086, 0.843, 7.956], [1.503, 7.679, 9.742], [3.244, 1.565, 8.526], [6.092, 9.52, 7.802], [2.234, 4.56, 10.988], [9.304, 9.105, 8.005], [6.905, 5.936, 5.998], [1.547, 9.244, 5.837], [5.449, 5.414, 8.249], [9.769, 4.477, 8.466], [0.288, 3.91, 7.366], [2.596, 6.413, 5.96], [8.359, 6.791, 13.31], [10.462, 9.365, 5.558], [8.315, 10.329, 10.144], [6.982, 0.121, 6.972], [3.527, 5.487, 13.084], [4.416, 5.955, 10.538], [2.14, 1.703, 5.848], [10.629, 2.997, 11.34], [6.289, 8.428, 11.144], [4.805, 9.402, 8.773], [7.857, 9.764, 5.904], [8.683, 3.391, 9.226], [1.92, 6.883, 14.848], [8.753, 5.523, 7.776], [1.642, 5.239, 5.362], [4.792, 2.148, 10.964], [5.622, 3.816, 6.097], [9.032, 7.354, 5.941], [8.516, 5.862, 6.212], [8.874, 9.827, 11.561], [4.952, 2.414, 6.446], [2.031, 8.304, 14.016], [9.152, 8.893, 6.369], [4.192, 6.049, 5.94], [2.104, 0.169, 5.296], [2.278, 7.878, 5.255], [9.487, 4.816, 5.35], [3.316, 1.888, 10.144], [10.118, 8.809, 11.236], [5.515, 5.344, 6.613], [2.284, 7.912, 8.337], [5.288, 9.475, 10.364], [2.138, 6.531, 7.515], [2.01, 1.713, 7.484], [9.179, 0.025, 8.811], [1.201, 8.45, 11.131], [0.623, 4.533, 11.137], [7.448, 3.385, 10.333], [3.814, 0.082, 8.364], [1.738, 9.137, 7.44], [0.058, 5.108, 9.73], [9.557, 0.544, 12.372], [6.568, 7.385, 9.897], [6.165, 2.293, 10.09], [6.737, 6.74, 13.457], [0.465, 4.179, 5.775], [3.65, 2.209, 5.498], [7.504, 9.104, 12.027], [7.173, 10.442, 23.484], [1.925, 3.431, 23.501], [9.997, 6.961, 18.166], [1.925, 10.436, 23.489], [4.368, 6.928, 23.55], [2.048, 8.799, 19.314], [5.797, 3.432, 22.01], [9.612, 3.435, 23.547], [7.172, 3.439, 23.477], [0.552, 10.437, 22.017], [9.614, 6.939, 23.541], [0.713, 7.041, 19.877], [6.302, 3.448, 15.59], [8.68, 10.039, 15.518], [0.594, 3.444, 19.936], [7.467, 8.659, 16.205], [6.846, 1.743, 19.308], [1.925, 6.939, 23.5], [4.368, 3.426, 23.545], [0.554, 3.438, 22.026], [1.909, 5.025, 19.436], [6.028, 5.289, 17.964], [9.937, 5.186, 21.732], [7.284, 8.6, 19.417], [1.961, 8.684, 21.538], [1.528, 7.699, 12.533], [3.676, 8.65, 17.889], [4.156, 5.935, 16.413], [7.209, 8.686, 21.532], [4.635, 6.859, 18.097], [9.936, 8.688, 21.726], [8.541, 6.995, 19.565], [1.964, 5.189, 21.544], [8.467, 8.687, 23.114], [3.217, 1.679, 23.123], [3.448, 0.831, 13.924], [8.314, 2.099, 18.074], [7.211, 5.194, 21.528], [4.346, 10.512, 17.306], [4.368, 10.429, 23.548], [2.9, 3.434, 18.861], [9.614, 10.437, 23.54], [8.464, 1.686, 23.111], [7.208, 1.687, 21.526], [5.982, 6.916, 19.921], [8.661, 4.994, 17.979], [9.936, 1.69, 21.727], [4.681, 1.68, 21.726], [9.714, 1.866, 15.599], [0.777, 5.413, 17.794], [4.686, 5.183, 21.735], [3.217, 8.678, 23.123], [6.285, 10.34, 19.856], [7.288, 5.298, 19.46], [8.464, 5.186, 23.115], [5.971, 3.159, 13.525], [5.798, 10.432, 22.015], [6.3, 3.523, 19.935], [3.158, 0.289, 18.97], [0.786, 8.559, 17.756], [1.961, 1.691, 21.538], [4.684, 8.68, 21.732], [3.301, 9.269, 13.86], [7.174, 6.938, 23.494], [8.538, 9.208, 18.004], [0.555, 6.937, 22.023], [5.803, 6.933, 22.02], [3.22, 5.18, 23.128], [1.841, 1.752, 19.388], [8.943, 4.459, 15.101], [0.855, 10.376, 19.936], [5.604, 1.521, 17.81], [5.982, 10.056, 16.093], [3.167, 6.619, 19.368], [4.856, 1.253, 12.306], [1.018, 4.249, 15.26], [4.139, 2.764, 14.322], [6.508, 7.342, 14.972], [5.775, 7.459, 12.364], [6.307, 8.015, 17.735], [2.131, 9.772, 11.082], [7.09, 5.262, 16.071], [1.778, 1.396, 13.187], [1.041, 1.063, 11.15], [6.321, 5.166, 13.657], [9.031, 7.108, 16.246], [0.104, 10.344, 16.369], [3.15, 0.621, 15.912], [10.184, 3.453, 17.011], [9.374, 2.631, 13.392], [0.794, 1.618, 17.668], [7.307, 1.411, 16.09], [10.192, 6.247, 14.327], [7.32, 1.822, 13.939], [3.041, 4.816, 15.069]]}, "run_times": ["melt and quench of 2 cells with the learned potential PET-MAD, 64 runs (167 atoms): 2,068 to 5,262 s each on 4 vCPUs (AMD EPYC, Intel Xeon).", "r²SCAN relaxation in VASP, 128 runs (167 atoms): 1,281 to 13,931 s each on 16 vCPUs (AMD EPYC, Intel Xeon).", "HSE06 single point in VASP, 4 runs (167 atoms): 1,666 to 3,541 s each on 16 vCPUs (AMD EPYC, Intel Xeon)."]}